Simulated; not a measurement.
{"formula": "CaZrO3", "space_group": "Pnma", "property": "a calculation that gave no result", "of": {"calculation": "a search for hops in a learned potential", "settings": {"ion": "Ca", "by": "interstitial"}}, "method": {"name": "a search for hops in a learned potential, for the crystal as relaxed in r²SCAN", "program": "UPET 0.3.1, and the DFT code"}, "notes": ["The remaining notes are on the crystal's structure and ground state.", "The gap in r²SCAN is typically 20 to 30% too narrow, by our tests."], "caution": "The crystal's structure or ground state is in some doubt; see the notes after the results.", "structure": {"cell": {"a": 5.77, "b": 8.013, "c": 5.579}, "sites": [["Ca", "4c", 0.0516, 0.25, 0.4861], ["Zr", "4a", 0, 0, 0], ["O", "4c", 0.4583, 0.25, 0.6079], ["O", "8d", 0.2002, 0.5573, 0.6976]], "relaxed_in": "r²SCAN", "starting_structure": "a measured one from the Crystallography Open Database"}, "ground_state": {"method": "r²SCAN", "program": "dft", "energy_above_hull_meV_per_atom": 0, "magnetic_order": "none"}, "notes_on_the_results": {"notes": ["No barrier is given for interstitial Ca, since the search in the learned potential failed to reach the saddle of a hop that may decide the barrier, and a second search, in PET-OMat, gave no sound path either. So DFT had no sound path to calculate. The search ran in the learned potential PET-MAD, in a supercell of 80 atoms that repeats every 11.2 Å, with the crystal's lattice held. The interstitial and its saddles were then relaxed again in a cell of 320 atoms (16.1 Å), whose energies are given. The potential has no notion of charge. The interstitial can rest in several forms. Form A is at (0.19, 0.75, 0.38), with 4 O at 2.12 to 2.30 Å, 2 more O at 2.50 Å and 4 Zr at 2.95 to 3.21 Å. Form B, which is 0.52 eV higher, is a pair of Ca atoms 2.48 Å apart that share one Ca site. Energies are counted from the interstitial's lowest form. The interstitial's lowest hops are one from form A to form B, in which 2 atoms move together, by 1.78 and 1.26 Å, with its saddle at 0.63 eV; one from form B to form B, in which 3 atoms move together, by 1.57, 1.26 and 1.26 Å, at 1.02 eV; one from form A to form A, in which 2 atoms move together, by 2.66 and 1.57 Å, at 1.56 eV; one from form A to form A, in which 2 atoms move together, by 3.70 and 1.57 Å, at 1.58 eV; one from form A to form A, of 3.23 Å along ⟨201⟩, at 1.60 eV. Of 14 candidate hops, 11 were followed to a saddle, and 6 of those proved to be several hops in a row. As the potential relaxes them, without DFT, the hops that it followed to a saddle cross the crystal along b at 1.02 eV, which is at best an upper limit. That figure doesn't count as a value. Halfway along, and roughly relaxed by the potential in the smaller cell, one hop whose saddle wasn't reached lies at 0.53 eV. The search broke down there, so that is no result. Its band had its highest image at 20.75 eV when given up, which is no result either. The search was then repeated with PET-OMat as the potential. As the potential relaxes them, without DFT, the hops that it followed to a saddle cross the crystal along b at 1.05 eV, which is at best an upper limit. That figure doesn't count as a value. Halfway along, and roughly relaxed by the potential in the smaller cell, one hop whose saddle wasn't reached lies at 0.13 eV. The search broke down there, so that is no result. Its band had its highest image at 7.99 eV when given up, which is no result either. Every barrier, place, length and energy here, but the perfect crystal's, comes from structures that the learned potential relaxed and DFT didn't. Fixed settings of the search for hops, unless a run says otherwise: BFGS relaxes the defect's forms to 0.015 eV/Å or for 150 steps, whichever comes first. A band starts with 5 to 9 images between its ends, and has springs of 1 eV/Å² and the improved tangent. FIRE moves it to 0.3 eV/Å or for 25 steps, and then, with its top image climbing and looser limits for the others, to 0.04 eV/Å or for 80 steps. A band that passes a resting place is split there. A top image that hasn't settled is then moved on its own, by BFGS. A hop is given up if its ends relax to other places, if over 0.12 eV/Å is left on its top image, or if an atom jumps over 2.2 Å between images. In a larger cell BFGS relaxes each form and saddle to 0.01 eV/Å or for 110 steps, with a saddle kept from moving along its band. Any band still running 120 minutes into the search is stopped, and so is any relaxation at 180 minutes. Within one search, any second potential only recalculates the energies, with no atom moved, and its figures aren't given here.", "The remaining notes are on the crystal's structure and ground state.", "Learned potentials relaxed some other structures of this formula and put them higher, and DFT didn't calculate them, so one may still be lower."]}, "run_times": {"this_calculation": ["The learned potential PET-MAD, relaxations and nudged elastic bands for an interstitial's hops (81 atoms, at least 11 paths, minima and saddles relaxed again with 321 atoms): 63 min on 16 vCPUs (AMD EPYC).", "The learned potential PET-OMat, relaxations and nudged elastic bands for an interstitial's hops (81 atoms, at least 9 paths, minima and saddles relaxed again with 321 atoms): 72 min on 16 vCPUs (Intel Xeon).", "Together these used 36 vCPU-hours."]}}